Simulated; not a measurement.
{"property": "capture of carriers at a defect's level", "host": "orthorhombic Si₂N₂O", "formula": "Si2N2O", "space_group": "Cmc2_1", "defect": "Cu on a site of Si", "symbol": "Cu_Si", "level": "(-2/-3)", "series": ["Capture at the levels of Cu_Si in orthorhombic Si₂N₂O", "Capture at the (-2/-3) level of Cu_Si in orthorhombic Si₂N₂O, alone and with a neighbouring defect", "Capture at the (-2/-3) level of defects on a site of Si in orthorhombic Si₂N₂O", "Capture at the (-2/-3) level of Cu on a cation's site, in several hosts"], "method": "Every value is calculated by DFT, and not measured, in our plane-wave PAW DFT code. Each is under its method's name: the screened hybrid HSE06; DD-r²SCAN, which is r²SCAN with a share of 1/ε∞ = 0.311 of unscreened exact exchange; the middle-range hybrid HISS; or plain r²SCAN, whose gap is too narrow. The cell has 160 sites, on r²SCAN's lattice, with one mean-value k-point and smooth cutoffs centred on 510 eV (HSE06 and HISS) and 540 eV (DD-r²SCAN and r²SCAN). Each charge's start came from a search of many sites, shapes and spins in r²SCAN and HSE06. HSE06 relaxed those starts. To find two states that a downhill path joins, one charge's structure is then given the other charge and relaxed. Each method relaxed both states at those spins, and followed each along the line through the minima, with closed shells kept unpolarised. Lower electronic states were searched for at both minima's structures, and not at the other points. The points take a looser SCF tolerance than the default, which moved a test's energy by under 0.2 meV. Where the carrier leaves its orbital on the defect, the difference of the two curves is extended as a straight line. Levels have Kumagai and Oba's correction (Phys. Rev. B 89, 195205), and count from that method's own band edges. The ions beyond the cell are added, as a second vibration that a point charge displaces, to the relaxation energies, Huang–Rhys factors, light, barriers and cross-sections. Cross-sections follow Alkauskas, Yan and Van de Walle (Phys. Rev. B 90, 075202), on each method's anharmonic curves. All take HSE06's electron–phonon coupling with the bands within 26 meV of the edge, uncorrected for the cell's charge, and a point charge's Sommerfeld factor at HSE06's harmonic mean mass. That analysis is by our own code. There is no spin–orbit coupling, dispersion term, vibrational entropy or narrowing of the gap by vibrations.", "lab_check": {"result": "This kind missed most of the marks that were set before it was compared with measurements. Only its levels passed. The figures are HSE06's, mostly for Si, Ge and GaN, and no gate oxide or silicon nitride was checked.", "levels": "Passed in HSE06 and DD-r²SCAN, and missed in the other two. 55 of 57 were found, and missed by 0.13 eV on average (10% of the gap), and by up to 0.67. DD-r²SCAN's missed by 0.13, HISS's by 0.18 and r²SCAN's by 0.28. Differences within a host missed by 0.14 eV, which is 90% of their mean size, though those over 0.2 eV had the right sign in 93% of pairs. The only three in oxides (Ga₂O₃ and ZnO) were all about 0.4 eV too shallow (34 to 71% of their depth). HSE06's gaps of GaN and AlN are 8% too narrow, and the other hybrids' 5 to 16% too wide. Oxides' gaps may be further off.", "relaxation_energies": "Missed. 20 were too large by 0.17 eV on average (53% of the measured mean), as an offset and not a factor, and the other hybrids' were larger still. In GaN about 0.07 eV of that comes from how the measured ones are defined. Changes within a host were good to 28%, and those over 0.1 eV had the right sign in 96% of pairs. Ten phonon energies were 37% too low, largely as they leave out the ions beyond the cell.", "light": "Missed. All 16 energies were too low, by 0.45 eV on average (17%; DD-r²SCAN's missed by 12% and HISS's by 11%) and by up to 1.3 in ZnO, though changes over 0.2 eV within a host all had the right sign. Ten widths in GaN were within 11% on average, but their order was unreliable.", "cross_sections": "Missed badly. 30 of 44 got a value. The 16 that release under three times their relaxation energy were off by a median factor of 10, and by up to 10⁵. The other 14 were off by a median factor of about 6,000, and by up to 10¹⁰ or more, nearly all too low, as were all 7 at attractive centres.", "barriers": "Missed. The cross-sections' own had a value for only 11, which missed by 0.02 eV on average, or as much as their size. Of the 16 classical barriers on the curves, 8 were under 0.1 eV, and the rest were 0.12 to 2.3 eV. So a high barrier or a small cross-section here doesn't show that the real capture is slow."}, "known_error": "A random sample, of 69 levels of 25 defects, was repeated in HSE06 in a cell about twice as large, at one k-point. In gaps over 2 eV the levels moved by 0.3% of the gap on average, the relaxation energies by 1.5% of their mean and the barriers by 5% of theirs. In narrower gaps those were 1.3%, 7% and 27%, the last mostly in a few cases. Cross-sections typically moved under twofold, but at worst by over 10⁵ (in Ge). By the later, fuller set of those repeats, about one in nine distances between the minima, and one in seven Huang–Rhys factors, moved by 10% or more. Searching 26 crossings in all coordinates changed their barriers by about 20% of their mean, and lowered 5 by over 0.1 eV. In a small cell, VASP's HSE06 repeated 172 sums of the two relaxation energies to 0.3% of their mean in the wider gaps, and to 0.5% in the narrower. In one more it ended in another electronic state, and was 55% higher. A barrier that rests on an extended curve is rough. Searching 47 defects again, with three times the random moves, found a state that was over 0.1 eV lower at 5 of their 154 stable charges (3%), all in oxides.", "definitions": "Q is the mass-weighted distance along the straight line from the higher charge's minimum (x = 0) to the lower's (x = 1). A charge's relaxation energy is its energy at the other's structure above its own minimum. Its phonon energy is from the cell's curvature along Q about that minimum, and its Huang–Rhys factor counts the phonons in its relaxation. A barrier on the curves is the least classical energy at which the two states meet, with the carrier at its band's edge. Tunnelling or a crossing off the line can make a real activation energy far lower, and a repulsive centre's field adds to it. Marcus's is (released − λ)²/4λ, for the mean relaxation energy λ, where the two are within twofold. A capture is inverted if it releases more than the final charge's relaxation energy. Light's energies are vertical ones, between the level and that band's edge. They're given where they lie in the gap and both charges keep the carrier on the defect, and don't show that it glows. A width is at half height, for a Gaussian. It takes one vibration along the line for all those in the cell, and so is narrower than they would give wherever soft and stiff ones both take part. A cross-section is for direct capture by many phonons alone, into one final structure, and is the coefficient over √(3kT/m), with the density-of-states mass. It leaves out capture through excited or hydrogen-like states, other vibrations, Auger capture and light, so a real one can be far larger. The carrier is taken to be in its band, though many oxides trap holes by themselves. A host's atom between the sites, with an empty site beside it, has sometimes just swung aside by about 1 Å, with its bonds whole. A small v is a vacancy.", "band_gap_eV": {"HSE06": 6.6, "DD-r²SCAN": 8.05, "HISS": 7.43, "r²SCAN": 5.63}, "level_above_valence_band_eV": {"HSE06": 5.6, "DD-r²SCAN": 6.89, "HISS": 6.21, "r²SCAN": 4.82}, "distance_between_the_minima_u½Å": {"HSE06": 2.2, "DD-r²SCAN": 1.82, "HISS": 1.89, "r²SCAN": 2.79}, "longest_move_of_an_atom_Å": {"HSE06": 0.25, "DD-r²SCAN": 0.21, "HISS": 0.21, "r²SCAN": 0.27}, "part_of_each_relaxation_energy_from_ions_beyond_the_cell_eV": 0.24, "states": [{"charge": -2, "net_spin_μB": 1, "structure_in_HSE06": "One Cu lies on a 4-fold site of Si, with 1 O at 1.85 Å and 3 N at 1.89 to 2.02 Å.", "relaxation_energy_eV": {"HSE06": 0.88, "DD-r²SCAN": 0.85, "HISS": 0.87, "r²SCAN": 0.94}, "phonon_energy_meV": {"HSE06": 35, "DD-r²SCAN": 41, "HISS": 40, "r²SCAN": 30}, "Huang_Rhys_factor": {"HSE06": 20.0, "DD-r²SCAN": 17.0, "HISS": 18.0, "r²SCAN": 25.0}}, {"charge": -3, "net_spin_μB": 0, "structure_in_HSE06": "One Cu lies on a 4-fold site of Si, with 3 N at 1.95 to 2.02 Å and 1 O at 2.02 Å.", "relaxation_energy_eV": {"HSE06": 0.74, "DD-r²SCAN": 0.75, "HISS": 0.77, "r²SCAN": 0.69}, "phonon_energy_meV": {"HSE06": 30, "DD-r²SCAN": 35, "HISS": 35, "r²SCAN": 24}, "Huang_Rhys_factor": {"HSE06": 19.0, "DD-r²SCAN": 16.0, "HISS": 17.0, "r²SCAN": 21.0}}], "electron_capture": {"reaction": "Cu_Si(-2) + e⁻ → Cu_Si(-3)", "centre": "repulsive", "energy_released_eV": {"HSE06": 1.0, "DD-r²SCAN": 1.15, "HISS": 1.22, "r²SCAN": 0.81}, "barrier_on_the_curves_eV": {"HSE06": 0.03, "DD-r²SCAN": 0.07, "HISS": 0.08, "r²SCAN": 0.01}, "Marcus's_barrier_eV": {"HSE06": 0.01, "DD-r²SCAN": 0.04, "HISS": 0.05, "r²SCAN": 0.0}, "emitted_light_eV": {"HSE06": 0.26, "DD-r²SCAN": 0.4, "HISS": 0.44, "r²SCAN": 0.12}, "absorbed_light_that_frees_the_carrier_eV": {"HSE06": 1.88, "DD-r²SCAN": 2.01, "HISS": 2.09, "r²SCAN": 1.75}, "doubts_on_the_cross_section": "With the coupling at Cu_Si(-2) instead, HSE06 gives 2.3e-22 cm². A point charge overstates the repulsion of so heavy or weakly screened a carrier.", "direct_multiphonon_cross_section_at_300_K_cm²": {"HSE06": 3.7e-21, "DD-r²SCAN": 1.3e-21, "HISS": 1.1e-21, "r²SCAN": 9.4e-21}, "its_range_among_the_hybrids_in_decades": 0.5, "in_HSE06": {"coupling_eV_per_u½Å": 0.03, "coupling_taken_at": "Cu_Si(-3)", "Sommerfeld_factor_at_300_K": 8.3e-07, "coefficient_at_300_K_cm³_per_s": 6.3e-14, "cross_section_cm²": {"150 K": 5e-23, "450 K": 2.8e-20}, "its_activation_energy_near_300_K_eV": 0.14}}, "hole_capture": {"reaction": "Cu_Si(-3) + h⁺ → Cu_Si(-2)", "centre": "attractive", "energy_released_eV": {"HSE06": 5.6, "DD-r²SCAN": 6.89, "HISS": 6.21, "r²SCAN": 4.82}, "barrier_rests_on_an_extended_curve_in": "HSE06, DD-r²SCAN, HISS and r²SCAN", "barrier_on_the_curves_eV": {"HSE06": "over 2.5", "DD-r²SCAN": "over 2.5", "HISS": "over 2.5", "r²SCAN": "over 2.5"}, "Marcus's_barrier_eV": {"HSE06": "over 2.5", "DD-r²SCAN": "over 2.5", "HISS": "over 2.5", "r²SCAN": "over 2.5"}, "emitted_light_eV": {"HSE06": 4.71, "DD-r²SCAN": 6.04, "HISS": 5.34, "r²SCAN": 3.88}, "its_width_at_0_K_eV": {"HSE06": 0.54, "DD-r²SCAN": 0.56, "HISS": 0.55, "r²SCAN": 0.51}, "absorbed_light_that_frees_the_carrier_eV": {"HSE06": 6.34, "DD-r²SCAN": 7.64, "HISS": 6.99, "r²SCAN": 5.51}, "doubts_on_the_cross_section": "In HSE06 the capture releases over three times its relaxation energy, where one vibration gives far too little, and other routes usually take over. An attractive centre often captures much faster through its hydrogen-like states.", "direct_multiphonon_cross_section_at_300_K_cm²": {"HSE06": "under 1e-24", "DD-r²SCAN": "under 1e-24", "HISS": "under 1e-24", "r²SCAN": "under 1e-24"}, "in_HSE06": {"coupling_eV_per_u½Å": 0.025, "coupling_taken_at": "Cu_Si(-2)", "Sommerfeld_factor_at_300_K": 120.0}}, "agreement_between_methods": {"the_level_lies": {"in the gap's upper half": "HSE06, DD-r²SCAN, HISS and r²SCAN"}, "the_lower_barrier_on_the_curves_is": {"the electron's": "HSE06, DD-r²SCAN, HISS and r²SCAN"}, "the_electron's_capture_is": {"inverted": "HSE06, DD-r²SCAN, HISS and r²SCAN"}, "the_hole's_capture_is": {"inverted": "HSE06, DD-r²SCAN, HISS and r²SCAN"}, "range_of_λ_among_the_hybrids_as_percent_of_its_mean": 3}, "atoms_in_HSE06": {"orbital_that_takes_the_carrier": "By Löwdin's projections at x = 0.5 and one k-point, which can make like atoms differ, it has 74% on Cu1 (mostly d), 6% on N2 (mostly p) and 6% on N1 (mostly p), and 0% on the half of the atoms that is furthest from the defect.", "bonds_and_near_distances_that_change_most_Å_from_-2_to_-3": ["O1–Cu1 1.848 → 2.019", "N1–Cu1 1.888 → 1.949", "Si1–N2 1.650 → 1.621", "N4–Si2 1.746 → 1.775", "N2–Si3 1.650 → 1.622", "O1–Si2 1.570 → 1.543"], "columns": "atom | place at x = 0, in Å from the defect's middle | move to x = 1, in Å | moments at x = 0 and 1, in μB | Bader charges likewise", "nearest_atoms": ["Cu1 | 0.00 0.00 0.00 | 0.17 0.04 0.00 | 0.76 0.00 | 1.15 0.65", "O1 | -1.63 -0.50 0.72 | 0.00 -0.12 -0.08 | 0.05 0.00 | -1.54 -1.58", "N1 | 0.59 0.21 -1.78 | -0.18 -0.07 -0.15 | 0.06 0.00 | -2.22 -2.29", "N2 | 0.45 1.72 0.83 | 0.02 0.06 0.04 | 0.05 0.00 | -2.23 -2.29", "N3 | 1.29 -1.29 0.85 | 0.12 -0.01 0.02 | 0.02 0.00 | -2.27 -2.29", "Si1 | 0.17 1.70 2.46 | 0.01 0.00 0.01 | 0.01 0.00 | 3.23 3.23", "Si2 | -3.01 -0.01 0.16 | 0.04 -0.04 -0.02 | 0.01 0.00 | 3.21 3.20", "Si3 | 1.43 2.81 0.08 | 0.00 0.00 0.00 | 0.01 0.00 | 3.23 3.23", "N4 | -4.13 -1.18 0.81 | -0.05 0.02 -0.01 | 0.01 0.00 | -2.39 -2.40"]}, "curves_in_HSE06": {"columns": "x | Q in u½Å | the cell's energy in eV above its own minimum, of Cu_Si(-2) | of Cu_Si(-3). Brackets mark a point that the curve leaves out, as one charge's electrons are changing their state there or before it, and a dash one that wasn't obtained.", "points": ["-1.76 | -3.88 | 2.608 | 4.163", "-1.32 | -2.91 | 1.414 | 2.837", "-0.89 | -1.96 | 0.616 | 1.830", "-0.45 | -0.99 | 0.152 | 1.062", "0.00 | 0.00 | 0.000 | 0.500", "0.25 | 0.55 | 0.043 | 0.282", "0.50 | 1.10 | 0.170 | 0.125", "0.75 | 1.65 | 0.372 | 0.031", "1.00 | 2.20 | 0.642 | 0.000", "1.53 | 3.37 | (1.353) | 0.142", "2.08 | 4.58 | – | 0.601", "2.65 | 5.83 | – | 1.397", "3.25 | 7.16 | – | 2.593"]}, "host_crystal": {"primitive_cell_Å": ["0.0000 0.0000 4.8559", "4.4423 2.7505 0.0000", "-4.4423 2.7505 0.0000"], "supercell_matrix": [[-2, 2, 1], [-2, -2, -1], [0, -2, 1]], "nearest_image_Å": 13.5, "means_over_directions_in_r²SCAN": {"optical_permittivity": 3.21, "static_permittivity": 5.98, "mean_longitudinal_optical_phonon_meV": 130}, "masses_of_one_band_and_valley_in_HSE06": {"electron": {"density_of_states": 0.46, "harmonic_mean": 0.46}, "hole": {"density_of_states": 2.3, "harmonic_mean": 2.3}}}, "run_times": ["HSE06 relaxation and search for lower electronic states in our DFT code, 3 runs (160 atoms): 19 to 33 s each on one H100.", "HSE06 in our DFT code: both charges' relaxations, the points of both curves, and the searches for lower electronic states (160 atoms): 189 s on one H100.", "HSE06 relaxation of the perfect supercell, and band edges in the primitive cell, in our DFT code (160 atoms): 15 s on one H200.", "HSE06 electron–phonon couplings with the band edges in our DFT code (160 atoms): 141 s on one H100.", "DD-r²SCAN in our DFT code: both charges' relaxations, the points of both curves, and the searches for lower electronic states (160 atoms): 237 s on one H100.", "DD-r²SCAN relaxation of the perfect supercell, and band edges in the primitive cell, in our DFT code (160 atoms): 26 s on one H200.", "HISS in our DFT code: both charges' relaxations, the points of both curves, and the searches for lower electronic states (160 atoms): 228 s on one H100.", "HISS relaxation of the perfect supercell, and band edges in the primitive cell, in our DFT code (160 atoms): 36 s on one H200.", "r²SCAN in our DFT code: both charges' relaxations, the points of both curves, and the searches for lower electronic states (160 atoms): 722 s on 32 vCPUs (AMD EPYC 9755).", "r²SCAN relaxation of the perfect supercell, and band edges in the primitive cell, in our DFT code (160 atoms): 18 s on 32 vCPUs (AMD EPYC)."]}